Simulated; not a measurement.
{"formula": "Sr3CaO4", "space_group": "Cmmm", "property": "point defect", "of": {"defect": "O vacancy", "site": ["O", "4i", 0, 0.2551, 0]}, "method": {"name": "DD-RSH-CAM supercell at one k-point, with the atoms held where r²SCAN left them after a search in PBEsol, and corrected for its size", "program": "VASP 6.6.1, with our DFT code for the band gap and the permittivities, and pydefect 0.10.1 for the correction", "known_error": "Seven anion vacancies' levels were 0.2 eV from measured ones on average."}, "notes": ["In our tests on nine oxides of Zn, Cd or main-group metals, DD-RSH-CAM's gap was always wider than the measured one, by 0.7 eV on average. So this gap may be too wide, and levels may lie nearer one edge or both than is given.", "The remaining notes are on the crystal's structure and ground state.", "The gap in r²SCAN is typically 20 to 30% too narrow, by our tests."], "caution": "Some of these results are doubtful; see the notes after them.", "structure": {"cell": {"a": 7.181, "b": 10.146, "c": 3.587}, "sites": [["Sr", "2a", 0, 0, 0], ["Sr", "4f", 0.25, 0.25, 0.5], ["Ca", "2b", 0.5, 0, 0], ["O", "4h", 0.2589, 0, 0.5], ["O", "4i", 0, 0.2551, 0]], "relaxed_in": "r²SCAN", "starting_structure": "a calculated one from the Alexandria database"}, "values": {"host_band_gap_eV": 6.43, "stable_charges": [2, 1, 0], "further_charges_may_be_stable": true, "transition_levels": [{"charges": "+2/+1", "above_valence_band_eV": 3.3, "below_conduction_band_eV": 3.13}, {"charges": "+1/0", "above_valence_band_eV": 4.95, "below_conduction_band_eV": 1.48}]}, "ground_state": {"method": "r²SCAN", "program": "our DFT code", "energy_above_hull_meV_per_atom": 27, "magnetic_order": "none"}, "notes_on_the_results": {"notes": ["Charges from +2 to 0 were calculated, in a supercell of 48 atoms whose images lie 9.5 Å apart. There, at one mean-value k-point, away from Γ, VASP relaxed six defect structures with PBEsol, and then, with r²SCAN, the best at each charge that the defect held. A relaxation stops, often at its first step in the second functional, once it is predicted to gain under 4 meV more in the first or 8 meV in the second, and that gain is counted. One that runs out of steps may have up to 50 meV left. The size correction (after Kumagai and Oba) uses a static permittivity of 17.9 to 18.6 by axis. Of two sites it is on the one that is lowest at a charge of +2, by 0.02 eV in PBEsol. Its other charges were started only there, and on another site its levels may differ.", "VASP then ran DD-RSH-CAM on three of the defect's structures and on the perfect cell, with the atoms held. Those are the states that were stable in r²SCAN or might become so, and the hybrid hasn't tested any other charge. The valence-band top is the perfect cell's highest level, moved by r²SCAN's step from its k-point to the true top, and the gap of 6.4 eV is DD-RSH-CAM's by our DFT code. DD-RSH-CAM's share of exact exchange falls from 100% at short range to 28% at long range, which is the inverse of the crystal's electronic permittivity, and is half way between at 0.3 Å.", "As the Fermi level rises through the gap, the defect's charge goes from +2 to +1, then 0. (+2/+1) lies 3.30 eV above the valence-band top and 3.13 eV below the conduction-band bottom. (+1/0) lies 4.95 eV above the valence-band top and 1.48 eV below the conduction-band bottom. No negative state was found to be stable in the gap.", "Counting from the valence-band top, the study from r²SCAN's energies, in HSE06's gap of 4.8 eV, has (+2/+1) at 2.33 eV; (+1/0) at 4.03 eV. That puts (+2/+1) 2.49 eV and (+1/0) 0.79 eV below HSE06's conduction-band bottom.", "At a charge of +2, its nearest Ca (at first 2.48 Å away) moves about 0.25 Å outwards, and its 5 nearest Sr (at first 2.54 to 2.59 Å away) move about 0.15 Å outwards. At a charge of +1, with one unpaired electron and 73% of the atoms' spin on five Sr, one Ca and one O, its nearest Ca (at first 2.48 Å away) moves about 0.15 Å outwards, and its 5 nearest Sr (at first 2.54 to 2.59 Å away) move about 0.1 Å outwards. At a charge of 0, its nearest Ca (at first 2.48 Å away) moves about 0.1 Å outwards, and its 5 nearest Sr (at first 2.54 to 2.59 Å away) move about 0.05 Å outwards.", "No run was made at a negative charge, since the search stops where PBEsol shows no level of the defect's own for more electrons, so such a state isn't ruled out."]}, "run_times": {"this_property": ["Our DFT code, r²SCAN DFPT permittivity and Born charges with their ground state (8 atoms, 80 k-points, further k-points of its own for the field's response): 17 s on 4 vCPUs (AMD EPYC).", "Our DFT code, RPA@r²SCAN dielectric matrix at one q-point with its ground state (8 atoms, 9 k-points, 1,173 empty bands, 150 eV screening cutoff): 17 s on 16 vCPUs (AMD EPYC).", "Our DFT code, DD-RSH-CAM single point (8 atoms, 54 k-points): 18 s on 16 vCPUs (AMD EPYC).", "Our DFT code, DD-RSH-CAM's screened stand-in single point with band energies, 2 runs (8 atoms, 54 k-points, bands at 1 k-point): 23 to 26 s each on 16 vCPUs (AMD EPYC).", "Our DFT code, r²SCAN single point (8 atoms, 80 k-points): 5 s on 4 vCPUs (AMD EPYC).", "Our DFT code, HSE06 single point with band energies, 2 runs (8 atoms, 54 k-points, bands at 1 k-point): 17 to 18 s each on 16 vCPUs (AMD EPYC).", "Our DFT code, r²SCAN single point with band energies (8 atoms, 128 k-points, bands at 4 k-points): 6 s on 4 vCPUs (AMD EPYC).", "Our DFT code, r²SCAN DFPT Γ-point phonons, permittivity and Born charges with their ground state (8 atoms, 80 k-points, further k-points of its own for the field's response): 9 s on 16 vCPUs (AMD EPYC).", "pydefect, finite-size charge corrections, 8 runs: 2 to 4 s each on 4 vCPUs, summing to 21 s.", "Its runs, timed or not, include those on the perfect crystal, and the semilocal search for the defect's structures."]}}